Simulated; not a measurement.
{"formula": "Ba2Sr4Ca3", "space_group": "Fmmm", "property": "Bader charges", "method": {"name": "r²SCAN, with Bader's analysis of the density", "program": "our DFT code", "known_error": "In our tests on over 100 crystals, our DFT code's and VASP's mean charges of an element differed by 0.01 e in the median, and by about 0.3 e at most, in perchlorates, where our DFT code's match a calculation with all the electrons."}, "notes": ["A Bader charge is not an oxidation state: in a salt it's usually smaller, and in an alloy it also counts how the atoms share the space.", "Our own script averages the atoms' charges, and gives any maximum of the density on a bond between two like atoms of a non-metal or metalloid to those atoms."], "caution": "Some of these results are doubtful; see the notes after them.", "values": {"mean_charges_e": null}, "structure": {"cell": {"a": 7.373, "b": 13.609, "c": 20.067}, "sites": [["Ba", "8i", 0, 0, 0.3832], ["Sr", "16m", 0, 0.1569, 0.1748], ["Ca", "4a", 0, 0, 0], ["Ca", "8e", 0.25, 0.25, 0]], "relaxed_in": "r²SCAN", "starting_structure": "a calculated one from the Alexandria database"}, "ground_state": {"method": "r²SCAN", "program": "our DFT code", "energy_above_hull_meV_per_atom": 29, "magnetic_order": "none", "kind_of_order_is_decided_in_this_method": false}, "notes_on_the_results": {"notes": ["A run for this analysis departs from the ground state's: a moment differs by 0.26 μB. So one of the two isn't converged, or they are in different states. For that reason its figures, which follow, don't count as the crystal's values.", "Bader charges, in e, as each element's mean: Ba +0.79 and Sr +0.20.", "The density has maxima away from the nuclei, whose 0.31 electrons per formula unit belong to no atom.", "Some are so faint that a small change of the density could remove them. Ca has −0.69 e with them and about −0.79 without, so its charge is not settled.", "The atoms' regions have mean volumes, in Å³, of: Ba 46.9, Sr 54.6 and Ca 61.8.", "The remaining notes are on the crystal's structure and ground state.", "No moments are counted, by the atomic spheres and the net moment, but the run that gives the ground state's energy is spin-polarised, which the real crystal may not be. Its spin density's absolute value adds up to 0.32 μB per atom. Other results here may be for a state without spin. A rougher run with a net moment of 1 μB held in the primitive cell lay 5.4 meV per atom lower, so a state with moments probably lies lower."]}, "run_times": {"this_property": ["Our DFT code, r²SCAN single point with Bader charges (9 atoms, 192 k-points, spin-polarised): 3.7 min on 16 vCPUs (AMD EPYC)."]}}